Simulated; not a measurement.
{"formula": "ScZr2ZnO", "space_group": "P4/mmm", "property": "Bader charges", "method": {"name": "r²SCAN, with Bader's analysis of the density", "program": "our DFT code", "known_error": "In our tests on over 100 crystals, our DFT code's and VASP's mean charges of an element differed by 0.01 e in the median, and by about 0.3 e at most, in perchlorates, where our DFT code's match a calculation with all the electrons."}, "notes": ["A Bader charge is not an oxidation state: in a salt it's usually smaller, and in an alloy it also counts how the atoms share the space.", "Our own script averages the atoms' charges, and gives any maximum of the density on a bond between two like atoms of a non-metal or metalloid to those atoms.", "Electrons between the atoms, as in an electride, count as an atom's unless the density has a maximum there."], "values": {"mean_charges_e": {"Sc": 1.31, "Zr": 0.93, "Zn": -1.58, "O": -1.61}, "mean_basin_volumes_Å3": {"Sc": 12.1, "Zr": 18.3, "Zn": 25.4, "O": 10.4}}, "structure": {"cell": {"a": 4.441, "c": 4.278}, "sites": [["Sc", "1a", 0, 0, 0], ["Zr", "2e", 0, 0.5, 0.5], ["Zn", "1c", 0.5, 0.5, 0], ["O", "1b", 0, 0, 0.5]], "relaxed_in": "r²SCAN", "starting_structure": "a calculated one from the Alexandria database"}, "ground_state": {"method": "r²SCAN", "program": "our DFT code", "energy_above_hull_meV_per_atom": 135, "magnetic_order": "none"}, "run_times": {"this_property": ["Our DFT code, r²SCAN single point with Bader charges (5 atoms, 1,008 k-points): 16 s on 4 vCPUs (AMD EPYC)."]}}